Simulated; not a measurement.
{"film": "amorphous In–Ga–Zn oxide (In:Ga:Zn = 4:1:1)", "defect": "an oxygen vacancy", "method": "Plane-wave PAW DFT in VASP 6.6.1, with the potentials In_d, Ga_d_GW, Zn, O and H, at 450 eV, in a periodic amorphous cell of about 72 metal atoms, made self-consistent at the one k-point (¼, ¼, ¼). Each run begins with a rough one in PBEsol, which in a charged cell gives a BRMIX warning, as it starts from neutral atoms. Every run is a single point at a structure that r²SCAN relaxed in our DFT code, in a cell that a learned potential had quenched. A defect's structure is a minimum from a search about one site. It needn't be the lowest there, nor its charge the stable one. The cell has one defect for about 100 O, and a uniform background cancels any charge. Its O are matched to the perfect film's by the least movement, which also names any vacant site, and a distance from the defect is from the nearest of that site and its H. r²SCAN and LAK are meta-GGAs, and HSE06 is a screened hybrid. A quadrupole coupling, as NMR sees it, is C_Q = eQV_zz/h, where V_zz is the largest principal value in size of the electric field gradient at the nucleus, with the atoms at rest and no spin. η is that tensor's asymmetry, from 0 to 1, and near 1 the sign of C_Q means little. Q is 2.85783 for ²H, −25.58 for ¹⁷O, 772 for ¹¹⁵In, 107 for ⁷¹Ga and 122 for ⁶⁷Zn, in mb (Pyykkö, Mol. Phys. 116, 1328, 2018), the last good to 8%. The cores are frozen, so their polarisation is left out. The atoms described are any H, any hydroxyl's O, the nearest metal to any H on metal and, where electrons are trapped, the nearby metal or pair of metals whose spheres gain most s electrons in r²SCAN. Beside an H, those must also match the metals that hold the electrons in our DFT code. If that leaves no O or no metal, the most changed one is added, which is that within 4 Å whose 1s level the defect moves most, up or down. In, Ga and Zn count as bonded to O within 2.65, 2.35 and 2.5 Å, and to H within 2.45, 2.2 and 2.25, and H to O within 1.3.", "film's_making": "The film is modelled by 7 cubic, periodic and stoichiometric cells of 174 atoms, with no surface and no hydrogen of their own. A learned potential cooled each from a melt, at 10 K/ps from 1,900 to 700 K, at no pressure. 1 more of this film's cells was dropped for beginning to crystallise. r²SCAN relaxed the cells to zero pressure, though a cube keeps a shear stress of about 1 GPa, and aged them: it put a vacancy (neutral, and +2) or a proton at each O, or a hydride beside each metal atom, relaxed, undid that and relaxed again, and kept any form that was over 0.04 eV lower with no O–O or metal–metal bond. A wider search can still find lower ones. A sputtered or ALD film isn't made so, and its structure may differ.", "known_errors": "Against PySCF's r²SCAN with all electrons in 11 small molecules, the gradients at In, Ga and Zn were on average 10 to 12% too small with the usual potentials, and 2 to 4% with semicore ones, which free the next s and p shells. With either they were about 4% too small at O, and 3% too large at H. In four cells of amorphous InGaZnO₄, semicore potentials raised In's by 10%, Ga's by 9% and Zn's by 4%. No value here is corrected for that. In five defects' cells with the usual potentials, a cutoff of 600 eV or four k-points moved an element's in r²SCAN by under 1% on average. No larger cell was tried, and no second code has repeated a film.", "lab_check": "Against seven measured couplings of Zn, Ga and O in crystalline oxides and hydroxides, r²SCAN's median miss was 20%, which misses our bar of 15%, LAK's 20% and HSE06's 18%. r²SCAN's were 20 to 26% too small at three Ga, 43% at the one Zn, and up to 17% too large at three O. With semicore potentials, which we tried afterwards, its median miss was 18%. We found none at In or H, or in a film.", "series": "Quadrupole couplings: oxygen vacancies in amorphous In–Ga–Zn oxide (In:Ga:Zn = 4:1:1)", "cell": {"name": "cell 1, site 126", "atoms_with_no_defect": "In48 Ga12 Zn12 O102", "side_Å": 13.16, "film's_density_g/cm³": 6.37}, "charge": "0", "metals_about_the_vacant_site_in_the_perfect_film": "InGaZn2", "atoms_within_4_Å_of_the_defect_or_described_below,_by_their_numbers_in_this_cell,_xyz_in_Å": "the vacant site: 0.00 0.00 0.00; Ga 59: -1.30 0.57 0.67; In 27: 0.90 -1.17 0.78; Zn 65: 1.13 0.38 -2.04; Zn 70: -1.69 -0.50 -1.82; O 91: -0.67 1.08 -2.28; O 109: 1.70 -1.45 -1.36; O 113: -2.81 -0.25 -0.19; O 147: -1.82 2.32 0.23; O 140: 2.83 -0.41 1.11; O 157: -1.72 0.72 2.45; O 77: -1.02 -2.34 -1.85; O 74: 2.12 2.38 0.74; O 101: 0.28 -3.14 0.95; Zn 63: -0.73 -0.67 3.31; O 104: 0.94 -1.51 3.19; O 79: 2.80 1.20 -2.03; Zn 60: 0.60 -2.17 -2.96; Zn 61: -1.80 2.85 -1.61; In 24: 3.65 1.04 -0.10; O 141: -2.62 -2.51 1.37; In 31: -1.47 -3.60 0.03", "nuclei": [{"nucleus": "¹⁷O of atom 109", "is": "the most changed O within 4 Å", "neighbours_(and_how_many_O_each_metal_has)": "Ga at 1.86 Å (4 O), Zn at 2.03 Å (4 O), Zn at 2.07 Å (4 O), In at 2.30 Å (4 O)", "from_the_defect_Å": 2.62, "in_the_perfect_film": "Ga at 1.80 Å (4 O), Zn at 1.97 Å (4 O), In at 2.13 Å (6 O)", "moved_from_there_Å": 0.56, "in_the_perfect_film_in_r²SCAN": {"C_Q_MHz": 4.67, "η": 0.3}, "C_Q_MHz": {"r²SCAN": -3.18, "LAK": -3.08, "HSE06": -3.28}, "η": {"r²SCAN": 0.6, "LAK": 0.57, "HSE06": 0.62}}, {"nucleus": "¹¹⁵In of atom 27", "is": "a metal with a share of the trapped electrons", "neighbours": "O at 2.07, 2.10, 2.30 and 2.43 Å; nearest metal Ga at 2.80 Å", "from_the_defect_Å": 1.67, "in_the_perfect_film": "O at 2.06, 2.11, 2.13, 2.19, 2.32 and 2.44 Å; nearest metal In at 3.16 Å", "moved_from_there_Å": 0.61, "s_electrons_gained_in_r²SCAN": 0.1, "in_the_perfect_film_in_r²SCAN": {"C_Q_MHz": -244, "η": 0.27}, "C_Q_MHz": {"r²SCAN": 277, "LAK": 286, "HSE06": 296}, "η": {"r²SCAN": 0.39, "LAK": 0.29, "HSE06": 0.35}}, {"nucleus": "⁷¹Ga of atom 59", "is": "a metal with a share of the trapped electrons", "neighbours": "O at 1.83, 1.87 and 1.93 Å; nearest metal Zn at 2.74 Å", "from_the_defect_Å": 1.57, "in_the_perfect_film": "O at 1.79, 1.83, 1.84 and 1.87 Å; nearest metal Zn at 2.70 Å", "moved_from_there_Å": 0.31, "s_electrons_gained_in_r²SCAN": 0.07, "in_the_perfect_film_in_r²SCAN": {"C_Q_MHz": 12.9, "η": 0.47}, "C_Q_MHz": {"r²SCAN": 15.8, "LAK": -17.0, "HSE06": 16.4}, "η": {"r²SCAN": 0.94, "LAK": 0.95, "HSE06": 0.96}}], "other_atoms_within_4_Å": {"columns": "the atom (and its neighbours), its distance from the defect in Å, C_Q in MHz in the perfect film in r²SCAN, the same here in r²SCAN, LAK and HSE06, and η here in r²SCAN", "rows": ["Zn 65 (4 O) 2.36 33.0 26.2 26.7 26.7 0.92", "Zn 70 (4 O, was 5 O) 2.53 -20.3 -13.3 -13.6 -13.8 0.96", "O 91 (InZn3) 2.61 1.89 -1.56 -1.46 -1.64 0.31", "O 113 (InGa2Zn) 2.83 3.25 3.06 2.88 3.21 0.85", "O 147 (GaZn3) 2.95 -1.36 1.74 1.59 1.83 0.91", "O 140 (In3) 3.06 5.01 5.50 5.07 5.78 0.14", "O 157 (InGaZn) 3.08 3.86 -3.71 -3.44 -3.88 0.85", "O 77 (In2Zn2) 3.15 -2.11 -1.71 -1.63 -1.79 0.72", "O 74 (InGa2) 3.27 3.99 5.18 4.83 5.37 0.24", "O 101 (In3) 3.29 5.53 5.59 5.19 5.84 0.28", "Zn 63 (4 O) 3.46 -31.0 -28.7 -29.0 -30.4 0.69", "O 104 (In3Zn) 3.65 2.59 2.59 2.41 2.73 0.59", "O 79 (InGaZn) 3.66 4.01 5.35 5.10 5.51 0.47", "Zn 60 (4 O) 3.73 -10.3 21.3 21.7 -21.9 1.00", "Zn 61 (4 O) 3.74 24.7 28.4 29.0 29.0 0.61", "In 24 (5 O) 3.80 113 60 61 65 0.46", "O 141 (In2Ga) 3.88 4.54 4.95 4.57 5.21 0.09", "In 31 (5 O) 3.89 -242 -235 -233 -250 0.97"]}, "run_times": ["r²SCAN ground state, with core levels and field gradients, in VASP, 2 runs (173 to 174 atoms): 475 to 591 s each on 16 vCPUs (Intel Xeon).", "LAK ground state, with core levels and field gradients, in VASP (173 atoms): 767 s on 16 vCPUs (Intel Xeon).", "HSE06 ground state, with core levels and field gradients, in VASP (173 atoms): 2,843 s on 16 vCPUs (Intel Xeon)."]}